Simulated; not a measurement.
{"material": "amorphous SiO₂/largely crystalline HfO₂ with an oxide layer of 75% Mg and 25% Zr", "family": "dipole layers between amorphous silica and largely crystalline hafnia", "design": {"dopant": "Zr", "codopant": "Mg", "share": 75}, "added_cations_1e14_per_cm2": {"Mg": 5.44, "Zr": 1.81}, "method": "Learned potentials made this structure. NEP89 quenched the two films, and PET-MAD relaxed them, and then, with every mass set to 25 u, melted the middle of the stack at 5000 K, held it at 3200 K for 4.5 ps, cooled it to 1400 K in 9 ps and then to 100 K, and relaxed it. r²SCAN at 500 eV (PAW, Γ point, dipole correction) then relaxed it for up to 12 steps, towards 0.12 eV/Å. Atoms tagged 0 stayed where the potentials put them, and those tagged 2 moved as one body. The undoped stacks' and crystalline oxides' values were calculated beforehand in the DFT code, with the same PAW files. A threshold shift is the vacuum step of a blank, which is the same stack with a layer of HfO₂, less this stack's.", "check_against_measurements": "This method missed its check: for six elements, differences between mean shifts were 0.32 V off, where 0.25 was allowed and predicting no change gives 0.44. That supports a large change's direction, and not its size. The other quantities are unchecked. No measured shift was compared for Zr.", "limits": "There is no silicon channel, gate metal or fixed charge, and the layer was put at the interface by hand. The potentials have no explicit long-range electrostatics. PET-MAD's energies favour large dipoles more than r²SCAN's do, so it probably exaggerates differences between layers. The slab's free faces can set its gap. The melt's height is fixed by an assumed volume for each oxide, which the added thickness mostly repeats.", "note": "This is one small glass. Its step scatters from glass to glass by 0.6 to 1.2 V, depending on the layer, so only the mean of many is a prediction. A state's shares are as the DFT code divides it among the atoms, and another division would give other shares.", "zero_of_the_shifts": "The blank only adds HfO₂ to HfO₂, which should shift nothing, yet its vacuum step lies 0.26 ± 0.05 V from that of the stack with no layer, for an unknown cause. So the zero of these shifts is unsure by about that much, and those from the blank were mostly more negative than the measured ones. This layer's mean shift is negative from the blank and positive from the stack with no layer, so the calculation doesn't show which way it moves a threshold.", "threshold_shift_of_all_cells_V": {"mean": -0.155, "standard_error": 0.074, "cells": 128, "mean_from_the_stack_with_no_layer": 0.11}, "r2SCAN": {"vacuum_step_hafnia_less_silica_eV": -2.551, "slab_gap_eV": 3.642, "highest_filled_state_shares": {"O": 0.95, "Si": 0.04, "Hf": 0.0, "Zr": 0.0, "Mg": 0.02}, "lowest_empty_state_shares": {"O": 0.39, "Si": 0.0, "Hf": 0.61, "Zr": 0.0, "Mg": 0.0}, "threshold_shift_V": 0.959, "largest_force_left_eV_per_angstrom": 0.377, "dopants": {"Mg": {"effective_coordination_number": 4.7, "oxygen_bond_angstrom": 2.061, "share_of_its_oxygens_on_Si": 0.29, "share_of_its_oxygens_on_Hf": 0.82}, "Zr": {"effective_coordination_number": 5.21, "oxygen_bond_angstrom": 2.066, "share_of_its_oxygens_on_Si": 0.56, "share_of_its_oxygens_on_Hf": 0.56}}, "Si_O_Si_bridges": 42, "oxygens_on_one_Si": 13, "O_O_bonds": 0}, "structure_from_the_learned_potentials": {"cell_angstrom": [10.5, 10.5, 28.0], "elements": "O O O Si O Si O Si O O O Si Si O Si O Si O O Si O O O Si Si O O O Si Si O Si O Si O Si O Si O Si O O Si O Si O O O O Si O O O O O O O O O O Si O Si O Si O O O O O Si O O O O O Hf O Hf Hf Hf Hf O O O O Hf O O Hf O O Hf O O Hf O O Hf O O O Hf O O O O Hf O Hf Hf O O O Hf O Hf O Hf O Hf O O Hf O O O O O O O O O O Hf Hf O Hf O Hf O O Hf O O O Zr Mg Mg O O O Mg Mg Zr O O Mg Mg O O O", "tags": "000101100101110000010110110111000110101010011011010010101100001101010001111121112211212122222212221121112121221222111212111222212112112122122112111111111111111111", "positions_angstrom": [[5.747, 2.725, 7.666], [1.735, 3.892, 5.697], [0.318, 4.396, 7.843], [6.038, 3.21, 9.168], [6.294, 5.914, 7.526], [3.607, 5.067, 10.303], [2.255, 4.333, 9.774], [0.259, 4.372, 6.216], [9.318, 0.576, 5.435], [9.164, 6.381, 11.702], [5.131, 6.697, 5.43], [7.703, 0.31, 13.691], [0.8, 4.924, 9.29], [2.056, 3.698, 14.597], [8.843, 1.992, 6.095], [10.344, 5.91, 5.813], [7.461, 5.685, 8.628], [9.013, 8.357, 6.075], [1.593, 8.544, 7.799], [5.846, 8.456, 13.075], [6.5, 4.325, 5.475], [5.54, 9.569, 10.381], [8.662, 10.138, 14.874], [5.953, 2.95, 6.076], [2.188, 7.657, 9.102], [8.774, 8.797, 10.736], [3.918, 0.04, 8.662], [10.147, 4.466, 10.319], [9.47, 10.218, 11.229], [4.798, 0.44, 10.043], [9.634, 3.344, 5.605], [9.035, 6.769, 6.277], [1.346, 0.962, 8.468], [0.916, 3.132, 13.575], [5.812, 1.789, 9.959], [6.416, 5.857, 5.896], [1.012, 6.535, 9.235], [2.049, 9.017, 6.317], [3.671, 0.885, 11.186], [10.226, 0.905, 8.498], [7.158, 6.747, 9.869], [4.352, 7.884, 7.768], [3.193, 3.701, 6.425], [3.547, 6.622, 9.731], [8.076, 7.402, 11.129], [0.735, 9.336, 5.459], [2.276, 8.673, 10.347], [6.313, 9.989, 13.386], [9.304, 1.963, 7.664], [3.23, 1.536, 12.621], [8.743, 6.346, 7.85], [9.842, 10.011, 7.772], [0.195, 4.417, 12.866], [4.4, 3.028, 5.512], [5.272, 0.077, 15.907], [3.531, 5.275, 6.906], [4.963, 4.31, 9.752], [6.864, 7.592, 12.212], [7.236, 1.981, 5.76], [2.794, 10.474, 6.424], [9.833, 9.723, 6.172], [7.792, 6.409, 5.322], [9.483, 4.754, 11.788], [8.149, 4.006, 12.171], [3.943, 6.858, 6.532], [9.686, 0.766, 10.015], [7.516, 4.09, 8.945], [1.256, 7.53, 13.2], [2.828, 7.73, 5.719], [3.059, 2.506, 7.547], [2.815, 0.906, 7.777], [4.247, 2.614, 13.24], [2.368, 0.625, 18.065], [2.222, 8.913, 15.389], [0.275, 3.089, 17.001], [9.234, 8.156, 18.98], [0.498, 5.697, 22.248], [5.674, 4.759, 14.551], [9.217, 4.516, 16.801], [0.62, 1.792, 18.482], [2.249, 8.361, 21.143], [7.496, 5.698, 22.248], [7.54, 1.786, 14.341], [4.235, 8.507, 12.865], [7.498, 6.95, 20.664], [7.46, 7.893, 16.883], [9.247, 8.361, 21.146], [5.807, 3.035, 18.973], [7.495, 4.226, 20.86], [5.744, 3.11, 21.15], [0.496, 9.476, 20.86], [9.245, 4.55, 22.675], [7.498, 0.445, 22.254], [7.495, 1.699, 20.672], [8.049, 2.72, 16.799], [0.497, 0.444, 22.254], [5.751, 9.798, 22.675], [2.247, 4.548, 22.678], [1.374, 7.075, 15.099], [2.208, 2.95, 19.093], [7.5, 9.479, 20.857], [5.847, 7.997, 19.007], [7.713, 6.84, 18.628], [7.249, 5.2, 17.475], [5.742, 1.742, 22.626], [8.222, 5.177, 15.144], [2.245, 6.99, 22.616], [0.618, 6.784, 18.407], [5.747, 6.993, 22.618], [3.996, 5.697, 22.246], [3.798, 4.524, 13.792], [3.993, 4.224, 20.858], [9.245, 9.796, 22.678], [9.248, 1.74, 22.626], [9.228, 1.4, 15.748], [5.545, 0.534, 18.654], [6.002, 9.551, 17.434], [2.244, 1.738, 22.629], [6.538, 6.232, 15.679], [5.744, 4.552, 22.672], [3.874, 1.848, 18.471], [2.364, 5.803, 18.07], [2.153, 8.218, 18.972], [2.245, 3.107, 21.153], [0.496, 6.949, 20.663], [3.997, 6.95, 20.663], [2.249, 9.795, 22.673], [5.791, 7.851, 14.638], [9.249, 6.991, 22.62], [0.398, 5.608, 16.274], [4.125, 8.639, 17.081], [0.496, 1.697, 20.671], [5.012, 6.076, 17.091], [0.375, 8.058, 16.871], [9.245, 3.11, 21.152], [3.893, 7.134, 18.401], [3.994, 1.698, 20.671], [5.75, 8.361, 21.144], [9.443, 5.599, 18.537], [3.999, 0.445, 22.253], [4.001, 9.477, 20.86], [9.229, 2.515, 19.1], [7.404, 1.759, 18.556], [0.497, 4.224, 20.861], [0.37, 9.953, 11.976], [8.44, 0.391, 12.268], [4.077, 9.41, 14.915], [7.341, 3.704, 13.852], [1.772, 9.473, 17.28], [3.676, 5.137, 11.928], [10.322, 2.272, 14.396], [1.748, 2.24, 12.486], [5.43, 4.22, 17.475], [9.196, 9.167, 17.093], [2.075, 9.041, 12.259], [3.014, 0.183, 13.555], [7.82, 0.082, 17.529], [5.212, 7.91, 9.451], [2.091, 4.265, 16.611], [3.002, 6.022, 15.026], [3.867, 3.18, 17.014], [10.4, 0.354, 17.128]]}, "structure_after_r2SCAN": {"cell_angstrom": [10.5, 10.5, 28.0], "elements": "O O O Si O Si O Si O O O Si Si O Si O Si O O Si O O O Si Si O O O Si Si O Si O Si O Si O Si O Si O O Si O Si O O O O Si O O O O O O O O O O Si O Si O Si O O O O O Si O O O O O Hf O Hf Hf Hf Hf O O O O Hf O O Hf O O Hf O O Hf O O Hf O O O Hf O O O O Hf O Hf Hf O O O Hf O Hf O Hf O Hf O O Hf O O O O O O O O O O Hf Hf O Hf O Hf O O Hf O O O Zr Mg Mg O O O Mg Mg Zr O O Mg Mg O O O", "tags": "000101100101110000010110110111000110101010011011010010101100001101010001111121112211212122222212221121112121221222111212111222212112112122122112111111111111111111", "positions_angstrom": [[5.747, 2.725, 7.666], [1.735, 3.892, 5.697], [0.318, 4.396, 7.843], [6.011, 3.252, 9.159], [6.294, 5.914, 7.526], [3.532, 5.13, 10.285], [2.17, 4.397, 9.79], [0.259, 4.372, 6.216], [9.318, 0.576, 5.435], [9.002, 6.555, 11.639], [5.131, 6.697, 5.43], [7.37, 0.579, 13.419], [0.713, 4.969, 9.29], [1.797, 3.775, 14.407], [8.843, 1.992, 6.095], [10.344, 5.91, 5.813], [7.461, 5.685, 8.628], [9.013, 8.357, 6.075], [1.593, 8.544, 7.799], [5.512, 8.97, 12.339], [6.5, 4.325, 5.475], [5.372, 9.6, 10.584], [8.296, 10.41, 14.621], [5.953, 2.95, 6.076], [2.036, 7.706, 9.16], [8.676, 8.922, 10.542], [3.918, 0.04, 8.662], [9.993, 4.577, 10.266], [9.28, 10.333, 11.156], [4.713, 0.547, 10.035], [9.634, 3.344, 5.605], [9.035, 6.769, 6.277], [1.346, 0.962, 8.468], [0.718, 3.251, 13.319], [5.81, 1.794, 9.932], [6.416, 5.857, 5.896], [0.883, 6.577, 9.243], [2.049, 9.017, 6.317], [3.558, 1.117, 11.017], [10.226, 0.905, 8.498], [7.069, 6.806, 9.79], [4.352, 7.884, 7.768], [3.193, 3.701, 6.425], [3.424, 6.706, 9.742], [7.953, 7.564, 11.003], [0.735, 9.336, 5.459], [2.022, 8.781, 10.344], [5.903, 10.412, 13.047], [9.304, 1.963, 7.664], [3.054, 1.768, 12.419], [8.743, 6.346, 7.85], [9.842, 10.011, 7.772], [-0.076, 4.572, 12.795], [4.4, 3.028, 5.512], [5.108, 0.513, 15.463], [3.531, 5.275, 6.906], [4.894, 4.343, 9.725], [6.689, 7.903, 11.975], [7.236, 1.981, 5.76], [2.794, 10.474, 6.424], [9.833, 9.723, 6.172], [7.792, 6.409, 5.322], [9.266, 4.92, 11.688], [7.876, 4.239, 11.989], [3.943, 6.858, 6.532], [9.677, 0.868, 9.997], [7.516, 4.09, 8.945], [0.928, 7.481, 12.864], [2.828, 7.73, 5.719], [3.059, 2.506, 7.547], [2.815, 0.906, 7.777], [4.102, 2.768, 13.108], [2.092, 1.126, 17.502], [2.019, 9.046, 14.758], [-0.221, 3.302, 16.415], [8.93, 8.666, 18.48], [0.176, 6.253, 21.736], [5.455, 4.991, 14.55], [8.882, 4.921, 16.493], [0.31, 2.197, 17.982], [1.927, 8.917, 20.631], [7.174, 6.254, 21.736], [7.316, 2.087, 13.985], [3.897, 8.792, 12.488], [7.176, 7.506, 20.152], [7.154, 8.382, 16.426], [8.925, 8.917, 20.634], [5.467, 3.603, 18.459], [7.173, 4.782, 20.348], [5.422, 3.666, 20.638], [0.174, 10.032, 20.348], [8.923, 5.106, 22.163], [7.176, 1.001, 21.742], [7.173, 2.255, 20.16], [7.637, 3.191, 16.285], [0.175, 1.0, 21.742], [5.429, 10.354, 22.164], [1.925, 5.104, 22.166], [1.099, 7.245, 14.764], [1.854, 3.47, 18.51], [7.178, 10.035, 20.345], [5.542, 8.545, 18.543], [7.414, 7.332, 18.161], [6.976, 5.673, 17.08], [5.42, 2.298, 22.114], [8.027, 5.686, 14.792], [1.923, 7.546, 22.104], [0.326, 7.251, 17.959], [5.425, 7.549, 22.106], [3.674, 6.253, 21.734], [3.604, 4.602, 13.755], [3.671, 4.78, 20.346], [8.923, 10.352, 22.166], [8.926, 2.296, 22.114], [8.943, 1.782, 15.386], [5.23, 1.09, 18.183], [5.759, 10.078, 17.029], [1.922, 2.294, 22.117], [6.316, 6.774, 15.224], [5.422, 5.108, 22.16], [3.573, 2.366, 17.949], [2.118, 6.304, 17.71], [1.832, 8.756, 18.459], [1.923, 3.663, 20.641], [0.174, 7.505, 20.151], [3.675, 7.506, 20.151], [1.927, 10.351, 22.161], [5.508, 8.24, 14.134], [8.927, 7.547, 22.108], [0.156, 5.89, 16.087], [3.821, 9.177, 16.616], [0.174, 2.253, 20.159], [4.794, 6.634, 16.678], [0.088, 8.432, 16.344], [8.923, 3.666, 20.64], [3.608, 7.654, 17.933], [3.672, 2.254, 20.159], [5.428, 8.917, 20.632], [9.128, 6.113, 18.166], [3.677, 1.001, 21.742], [3.679, 10.033, 20.348], [8.905, 3.143, 18.569], [7.062, 2.317, 18.068], [0.175, 4.78, 20.349], [0.047, 10.091, 12.09], [8.089, 0.498, 11.991], [3.968, 9.709, 14.522], [7.058, 4.021, 13.684], [1.466, 9.93, 16.694], [3.632, 5.249, 11.899], [10.144, 2.225, 13.932], [1.625, 2.526, 12.166], [5.215, 4.686, 16.777], [8.89, 9.566, 16.551], [1.757, 9.156, 12.269], [2.754, 0.462, 13.347], [7.567, 0.595, 17.172], [5.149, 7.867, 9.433], [1.859, 4.694, 16.309], [2.686, 6.119, 14.844], [3.621, 3.644, 16.446], [10.14, 0.668, 16.731]]}, "run_times": ["melt and quench of 2 cells with the learned potential PET-MAD, 64 runs (162 atoms): 2,016 to 4,498 s each on 4 vCPUs (AMD EPYC, Intel Xeon).", "r²SCAN relaxation, 128 runs (162 atoms): 100 to 1,011 s each on 16 vCPUs (AMD EPYC, Intel Xeon).", "HSE06 single point, 4 runs (162 atoms): 415 to 846 s each on 16 vCPUs (AMD EPYC, Intel Xeon)."]}